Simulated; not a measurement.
{"formula": "PbIr4S8", "space_group": "C2", "property": "effective masses", "method": {"name": "r²SCAN without spin–orbit coupling or phonons, as the bare bands' conductivity masses, averaged over each edge's carriers at 300 K", "program": "The DFT code and BoltzTraP2 26.3.1", "known_error": "Our tests don't cover masses that fail their checks, or that are from a gap under 0.1 eV."}, "notes": ["Carrier masses, by BoltzTraP2 on the DFT code's bands in r²SCAN without spin–orbit coupling, whose gap is 0.10 eV. They are averaged over the carriers in all of a band edge's valleys at 300 K, with one relaxation time. Below, k is in the reciprocal axes of the conventional cell. The figures in these notes are only a guide, and aren't given as values.", "The remaining notes are on the crystal's structure and ground state.", "The crystal's structure is within 0.1 Å of space group C2/m.", "Without spin–orbit coupling, the gap in r²SCAN of a compound of Pb, Bi or Po can be far wider than the real one, as it is in PbTe and Bi₂Te₃."], "caution": "Some of these results are doubtful; see the notes after them.", "values": {"electron_mass_mₑ": null, "hole_mass_mₑ": null}, "structure": {"cell": {"a": 15.302, "b": 3.587, "c": 10.597, "beta": 125.75}, "sites": [["Pb", "2a", 0, 0, 0], ["Ir", "4c", 0.1318, 0.5135, 0.4603], ["Ir", "4c", 0.1554, 0.0137, 0.8226], ["S", "4c", 0.0394, 0.5136, 0.7753], ["S", "4c", 0.0961, 0.0135, 0.5658], ["S", "4c", 0.1747, 0.0135, 0.3543], ["S", "4c", 0.2193, 0.0137, 0.0884]], "relaxed_in": "r²SCAN", "starting_structure": "a guess, made by putting other elements into another crystal's structure, and relaxing or resizing it with learned potentials"}, "ground_state": {"method": "r²SCAN", "program": "dft", "energy_above_hull_meV_per_atom": 0, "magnetic_order": "none"}, "notes_on_the_results": {"notes": ["Electrons, whose edge lies at the zone-boundary point k = (0.5, 0.5, −0.5): 0.63 mₑ along b, 3.58 at 4° from the normal to the bc plane and 11.6 at 4° from c, with a harmonic mean of 1.54. Their density-of-states mass, with all bands and valleys, is 4.50 mₑ. At the edge's own wavevector, the next band lies 1.23 eV higher. Among the states within 0.1 eV of the edge, that vertical distance falls to about 1.13 eV.", "Holes, whose edge lies at a point near k = (0.03, 0.18, −0.03): 0.79 mₑ along b, 0.98 at 7° from the normal to the bc plane and 1.58 at 7° from c, with a harmonic mean of 1.03. Their density-of-states mass, with all bands and valleys, is 1.82 mₑ. At the edge's own wavevector, the next band lies 0.40 eV lower. Among the states within 0.1 eV of the edge, that vertical distance falls to about 0.26 eV.", "With a gap under 0.1 eV the masses are unsure, since a slight error in the levels could close it, or change a light mass greatly.", "The remaining notes are on the crystal's structure and ground state.", "Spin–orbit coupling takes the ground state's density of states at the Fermi level from 0.00 to 0.11 per eV per atom."]}, "run_times": {"this_property": ["r²SCAN single point with band energies, 5 runs (13 atoms, 96 k-points): from 8 s (bands at 69 k-points) to 35 s (bands at 320 k-points) on 16 vCPUs, summing to 2.3 min.", "r²SCAN single point with band energies (13 atoms, 96 k-points, bands at 2 k-points): 24 s on 4 vCPUs (Intel Xeon).", "BoltzTraP2, band interpolation and Boltzmann transport (13 atoms, 3 bands, 592 irreducible k-points): 8 s on 4 vCPUs (AMD EPYC).", "Together these used 39 vCPU-minutes."]}}